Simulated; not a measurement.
{"formula": "SrScGa2Al2", "space_group": "P-3m1", "property": "electric field gradients and quadrupole couplings", "method": {"name": "r²SCAN", "program": "dft", "known_error": "In our tests on 74 crystals, 83 quadrupole couplings of various elements lay typically 10% from the measured ones, and within 25% four times in five, though small ones can be far off."}, "notes": ["The gradients are for atoms at rest. Vzz is the tensor's principal value of largest size. A coupling is the size of eQVzz/h, for the isotope's tabulated quadrupole moment Q (Stone, IAEA, INDC(NDS)-0833, 2021)."], "caution": "Some of these results are doubtful; see the notes after them.", "values": {"sites": {"Sr": {"Vzz_1e21_V_per_m2": null}, "Sc": {"Vzz_1e21_V_per_m2": -0.04, "asymmetry": 0.0, "isotope": "45Sc", "quadrupole_coupling_size_MHz": 0.231, "highest_NQR_line_MHz": 0.049}, "Ga": {"Vzz_1e21_V_per_m2": 4.93, "asymmetry": 0.0, "isotope": "69Ga", "quadrupole_coupling_size_MHz": 20.4, "highest_NQR_line_MHz": 10.2}, "Al": {"Vzz_1e21_V_per_m2": 2.19, "asymmetry": 0.0, "Vzz_axis": "along c", "isotope": "27Al", "quadrupole_coupling_size_MHz": 7.78, "highest_NQR_line_MHz": 2.33}}}, "structure": {"cell": {"a": 4.379, "c": 7.879}, "sites": [["Sr", "1a", 0, 0, 0], ["Sc", "1b", 0, 0, 0.5], ["Ga", "2d", "1/3", "2/3", 0.2921], ["Al", "2d", "1/3", "2/3", 0.6978]], "relaxed_in": "r²SCAN", "starting_structure": "a calculated one from the Alexandria database"}, "ground_state": {"method": "r²SCAN", "program": "dft", "energy_above_hull_meV_per_atom": 101, "magnetic_order": "none"}, "notes_on_the_results": {"notes": ["In 10²¹ V/m², Vzz comes out as −0.12 (asymmetry 0.00) at Sr. That isn't given as a value, since it changes much with the k-points.", "By Löwdin's projections, Al's p orbital along the axis of Vzz holds 0.71 electrons, and the two across it 0.75 each on average. These counts move charge from anions to cations, so they compare only between sites with like neighbours, and to about 0.03 electron. In our tests an imbalance of under 0.2 electron followed the gradient poorly.", "At Sc and Ga, a coarser mesh of k-points may change the gradient by up to a quarter, or by 0.04 × 10²¹ V/m² where it is small."]}, "run_times": {"this_property": ["r²SCAN single point with electric field gradients (6 atoms, 3,600 k-points): 13 s on 16 vCPUs (AMD EPYC).", "r²SCAN single point with electric field gradients (6 atoms, 1,800 k-points): 15 s on 4 vCPUs (AMD EPYC).", "r²SCAN single point (6 atoms, 882 k-points): 10 s on 4 vCPUs (AMD EPYC).", "Together these used 5.1 vCPU-minutes."]}}